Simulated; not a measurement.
{"formula": "TaPd2Pt", "space_group": "I4/mmm", "property": "orbital make-up of the electronic states", "method": {"name": "r²SCAN, with Löwdin's projections of the states", "program": "our DFT code", "known_error": "In our tests on 61 crystals, our DFT code and VASP agreed within 0.05 eV on a centre and 1 point on a share nine times in ten, but another choice of orbitals often changes a share by 10 to 60% of itself, and typically moves a centre by 0.1 eV, or by 0.3 for an early metal's d and 0.7 for a metal's p."}, "notes": ["Our DFT code projects the states on free atoms' orbitals, made orthogonal by Löwdin's method, and our own script averages over energy, so counts and shares are approximate.", "A shell's centre is the mean energy of the middle 80% of its filled states, over all its element's atoms, and its marks are the means around their 10% and 90% points. Its count includes its share of the bonds, so a formally empty shell has one too.", "Energies are from the Fermi level, and states are counted down to −12 eV, or −17 for Ta 5d. A shell may have gaps between its marks, so its centre is a mean and needn't be a level. Weight in a distant band can pull a mark far out, and the centre too.", "Densities of states are of both spins, and are converged to about 5%, except beside narrow peaks and in dips. Those at the Fermi level are averaged over about 0.1 eV, so beside a steep edge they take in its tail.", "The rest of the states lies in shells that aren't named, such as most elements' outer s, or in no orbital, as between the atoms. Most metals' empty p shells aren't projected on, so their neighbours' counts and shares take in part of that weight.", "These states are calculated without spin–orbit coupling, which would split Pt 5d and Ta 5d."], "values": {"filled_shells": {"Ta 5d": {"electrons_per_atom": 3.7, "centre_eV": -3.48, "lower_mark_eV": -6.1, "upper_mark_eV": -0.8}, "Pd 4d": {"electrons_per_atom": 9.2, "centre_eV": -3.57, "lower_mark_eV": -5.7, "upper_mark_eV": -1.5}, "Pt 5d": {"electrons_per_atom": 8.9, "centre_eV": -3.86, "lower_mark_eV": -5.9, "upper_mark_eV": -1.3}}, "states_at_the_fermi_level_per_eV_per_atom": 0.37, "mean_states_per_eV_per_atom_in_ranges_from_the_fermi_level": {"−1.5 to 0 eV": 0.75, "−0.3 to 0 eV": 0.34, "0 to 0.3 eV": 0.42, "0 to 1.5 eV": 0.54}, "shares_at_the_fermi_level_percent": {"Ta 5d": 48, "Pd 4d": 17, "Pt 5d": 14, "the rest": 21}, "states_at_the_fermi_level_per_eV_per_atom_of_its_element": {"Ta 5d": 0.71, "Pd 4d": 0.13, "Pt 5d": 0.2}}, "structure": {"cell": {"a": 3.885, "c": 8.128}, "sites": [["Ta", "2a", 0, 0, 0], ["Pd", "4d", 0, 0.5, 0.25], ["Pt", "2b", 0, 0, 0.5]], "relaxed_in": "r²SCAN", "starting_structure": "a calculated one, made by putting other elements into a structure from the Materials Project or the Crystallography Open Database and relaxing it with the learned potential PET-OMat"}, "ground_state": {"method": "r²SCAN", "program": "our DFT code", "energy_above_hull_meV_per_atom": 26, "magnetic_order": "none"}, "notes_on_the_results": {"notes": ["Within 1.5 eV of the Fermi level the density of states, per eV and atom and averaged over about 0.1 eV, is highest (1.45) at −1.05 eV. Within 1.5 eV of the Fermi level it is lowest (0.33) at −0.30 eV.", "The remaining notes are on the crystal's structure and ground state.", "The crystal lies 26 meV per atom above another structure of this formula, one built by analogy with a form of TaNi₂Pt, in space group I-4m2."]}, "run_times": {"this_property": ["Our DFT code, r²SCAN single point with density of states (4 atoms, 10×10×10 k-mesh, 19×19×19 k-mesh for the density of states): 29 s on 4 vCPUs (AMD EPYC)."]}}